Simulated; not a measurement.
{"formula": "Ba6PtAu2O", "space_group": "P2_1/c", "property": "electric field gradients and quadrupole couplings", "method": {"name": "r²SCAN", "program": "dft", "known_error": "These runs use's own PAW data, which differ from the ground state's."}, "notes": ["The gradients are for atoms at rest. Vzz is the tensor's principal value of largest size. A coupling is the size of eQVzz/h, for the isotope's tabulated quadrupole moment Q (Stone, IAEA, INDC(NDS)-0833, 2021). A site's number counts its element's sites in the structure's order.", "Spin–orbit coupling is left out, which can move the gradients at and beside Pt and Au. In our tests it moved some heavy elements' by next to nothing, and Bi's in Bi₂Se₃ by over half."], "caution": "Some of these results are doubtful; see the notes after them.", "structure": {"cell": {"a": 7.606, "b": 8.327, "c": 13.447, "beta": 124.23}, "sites": [["Ba", "4e", 0.1426, 0.1753, 0.4431], ["Ba", "4e", 0.2691, 0.6975, 0.4401], ["Ba", "4e", 0.3817, 0.0329, 0.2651], ["Pt", "2a", 0, 0, 0], ["Au", "4e", 0.207, 0.0972, 0.7493], ["O", "2d", 0.5, 0, 0.5]], "relaxed_in": "r²SCAN", "starting_structure": "a calculated one from the Alexandria database"}, "values": {"sites": {"Ba1": {"Vzz_1e21_V_per_m2": -11.8, "asymmetry": 0.23, "isotope": "137Ba", "quadrupole_coupling_size_MHz": 67.4, "highest_NQR_line_MHz": 34.0}, "Ba2": {"Vzz_1e21_V_per_m2": -10.2, "asymmetry": 0.36, "isotope": "137Ba", "quadrupole_coupling_size_MHz": 58.2, "highest_NQR_line_MHz": 29.7}, "Ba3": {"Vzz_1e21_V_per_m2": -11.6, "asymmetry": 0.47, "isotope": "137Ba", "quadrupole_coupling_size_MHz": 66.3, "highest_NQR_line_MHz": 34.4}, "Pt": {"Vzz_1e21_V_per_m2": null}, "Au": {"Vzz_1e21_V_per_m2": 9.4, "asymmetry": 0.35, "Vzz_axis": "towards a neighbouring Ba", "isotope": "197Au", "quadrupole_coupling_size_MHz": 124, "highest_NQR_line_MHz": 63.4}, "O": {"Vzz_1e21_V_per_m2": 1.15, "asymmetry": 0.46, "isotope": "17O", "quadrupole_coupling_size_MHz": 0.714, "highest_NQR_line_MHz": 0.206}}}, "ground_state": {"method": "r²SCAN", "program": "dft", "energy_above_hull_meV_per_atom": 55, "magnetic_order": "none"}, "notes_on_the_results": {"notes": ["In 10²¹ V/m², Vzz comes out as −5.44 (asymmetry 0.29) at Pt. That isn't given as a value, since it's what is left of large parts that cancel, on which our codes have disagreed.", "At Au, a coarser mesh of k-points changes the gradient by 5%.", "By Löwdin's projections in the DFT code, Au's d orbitals hold 9.71 electrons, and dxy + dx²−y² − (dxz + dyz)/2 − dz² is +0.01, with z along the axis of Vzz. These counts move charge from anions to cations, so they compare only between sites with like neighbours, and to about 0.03 electron. A positive imbalance makes Vzz more positive, but uneven p orbitals, which aren't counted, often outweigh it.", "The gradient at Au is less sure than the known error says. Those of linear gold(I) were 11 to 38% too small, and those of square-planar gold(III) up to 1.9 mm/s off, most of all where the measured one is near zero.", "At Ba1, Ba2, Ba3 and O, a coarser mesh of k-points may change the gradient by up to a quarter, or by 0.04 × 10²¹ V/m² where it is small."]}, "run_times": {"this_property": ["r²SCAN single point with electric field gradients (20 atoms, 294 k-points): 63 s on 16 vCPUs (Intel Xeon).", "r²SCAN single point with electric field gradients on a coarser k-mesh as a check (20 atoms, 140 k-points): 3.8 min on 4 vCPUs (Intel Xeon).", "r²SCAN single point (20 atoms, 140 k-points): 51 s on 16 vCPUs (Intel Xeon).", "Together these used 46 vCPU-minutes."]}}